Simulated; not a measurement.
{"material": "amorphous Ge₂₃Sb₁₈Se₅₉", "nominal_atomic_percent": {"Ge": 23.0, "Sb": 18.0, "Se": 59.0}, "how_its_cells_were_made": "A learned potential (a NEP) cooled 6 melts of about 100 atoms (starting temperature 1200 K) at 0.7 K/ps, under 0.3 GPa, and another, PET-MAD, annealed them. VASP, in r²SCAN+rVV10 without spin, then relaxed each glass's atoms and volume at 0 K. The melts were cooled under a load, which was chosen to bring six trial glasses near their measured densities. So fast a quench leaves more disorder than a real glass has, and the composition may really crystallise or unmix.", "cell": "Number 6 of 6. One cell's values scatter about the glass's.", "atoms_in_the_cell": {"Ge": 23, "Sb": 18, "Se": 59}, "structure": {"method": "A learned potential's quench, last relaxed in r²SCAN+rVV10 by our DFT code.", "cubic_cell_side_angstrom": 14.466, "positions_angstrom": {"Ge": [[10.59, 6.41, 7.67], [13.61, 8.89, 3.92], [7.64, 0.78, 8.28], [6.94, 12.2, 13.02], [0.13, 4.12, 1.5], [9.08, 8.01, 9.67], [5.09, 12.35, 1.87], [14.33, 0.36, 11.19], [12.29, 12.35, 4.67], [9.98, 0.08, 6.32], [8.25, 7.81, 5.53], [5.9, 9.14, 2.88], [5.96, 8.09, 8.93], [11.53, 8.04, 11.82], [4.2, 5.73, 10.9], [2.44, 12.53, 12.57], [7.56, 0.78, 11.9], [3.54, 4.64, 2.59], [3.31, 9.12, 11.29], [13.67, 3.41, 12.42], [5.25, 1.93, 4.04], [4.18, 14.09, 6.64], [11.03, 4.98, 10.89]], "Sb": [[3.66, 10.22, 5.32], [3.41, 3.12, 7.47], [14.0, 8.13, 7.86], [11.44, 1.36, 9.71], [13.37, 3.24, 4.53], [2.54, 9.44, 1.61], [13.84, 13.56, 7.35], [8.93, 11.52, 1.52], [11.19, 2.97, 1.19], [11.04, 11.33, 12.99], [2.61, 2.66, 12.95], [4.57, 1.17, 0.06], [2.8, 13.45, 0.54], [7.41, 4.6, 2.81], [0.64, 9.08, 11.53], [7.64, 4.38, 13.2], [11.59, 7.16, 4.25], [2.06, 6.58, 7.76]], "Se": [[1.2, 4.28, 6.8], [8.75, 13.26, 11.58], [0.58, 9.35, 5.76], [3.28, 12.02, 7.2], [5.3, 0.44, 8.59], [7.89, 7.86, 3.12], [12.27, 9.06, 13.8], [4.27, 11.22, 11.77], [12.78, 4.87, 0.19], [14.24, 13.68, 4.75], [5.27, 3.7, 5.63], [2.05, 14.09, 10.72], [10.87, 9.67, 10.24], [12.62, 5.75, 6.16], [1.93, 5.71, 10.23], [8.66, 5.63, 6.26], [14.01, 1.05, 13.42], [3.92, 7.85, 3.25], [0.5, 11.19, 13.0], [13.95, 2.26, 9.75], [13.02, 6.37, 10.89], [11.18, 3.0, 12.22], [4.76, 3.61, 11.79], [10.31, 13.65, 4.15], [7.24, 1.99, 2.78], [8.78, 10.19, 13.7], [12.57, 10.8, 2.91], [10.35, 8.94, 5.78], [0.27, 8.19, 1.93], [7.98, 2.29, 10.11], [0.5, 10.2, 9.22], [10.93, 3.69, 3.66], [9.24, 4.94, 0.78], [10.99, 12.84, 0.7], [10.46, 4.14, 8.79], [8.45, 1.88, 6.33], [12.09, 11.66, 6.94], [7.2, 9.29, 10.54], [5.53, 14.12, 4.72], [2.31, 1.06, 6.42], [5.58, 10.1, 0.74], [4.5, 7.43, 12.53], [8.13, 1.93, 13.88], [12.07, 1.11, 7.01], [6.51, 8.93, 6.74], [9.13, 13.33, 8.18], [7.29, 13.44, 0.81], [2.15, 4.66, 0.33], [2.36, 11.38, 3.35], [6.06, 10.96, 4.41], [3.29, 2.12, 2.74], [14.01, 1.94, 2.17], [5.56, 4.99, 1.1], [9.5, 6.57, 11.93], [12.57, 13.45, 10.4], [0.16, 5.29, 3.52], [5.35, 14.47, 12.19], [5.87, 5.72, 9.18], [3.75, 8.95, 8.91]]}}, "density": {"method": "The volume that VASP's r²SCAN+rVV10 gave after the learned potential's quench.", "known_error": "It was about 4% under the measured density in 32 chalcogenide glasses and films.", "g_per_cm3": 4.67}, "thermal_conductivity": {"method": "Calculated by the harmonic theory of Allen and Feldman, in r²SCAN+rVV10 without spin, by our plane-wave PAW DFT code. That relaxed the cell's atoms again at its volume, to 0.003 eV/Å, and found its force constants by perturbation theory, at 300 eV and Γ. They were interpolated to 4×4×4 wavevectors. The long-ranged forces of the Born charges are left out in this cell, where the filled and empty levels at that k-point, which may be a defect's, lie within 0.5 eV, and the levels there are smeared by 0.05 eV. A mode's diffusivity sums its couplings to the others by the heat flux, and we gave that sum's delta function a Gaussian's standard deviation of 0.38 meV, which is four spacings of the lower half of the modes. The modes have Bose–Einstein statistics, and the structure is frozen at every temperature. Anharmonicity, the long free paths of sound waves, any electrons' heat and a film's interfaces are left out.", "known_error": "It usually reads low, and it failed its check on changes. For about 35 chalcogenide glasses and films at room temperature, it gave a median of about 0.75 of the measured value, and 0.6 to 1.15 for eight in ten. Most bulk selenides read about 0.7, as did Ge₂Sb₂Te₅, the best-measured film, while one laboratory's films and two Te-rich glasses mostly read high. It followed the changes among bulk Ge–Ga–Se glasses, but among like tellurides it did worse than assuming none. Other temperatures are unchecked, and many such glasses soften or crystallise below 600 K.", "at_300_k_w_per_m_k": 0.147, "along_x_y_and_z_at_300_k_w_per_m_k": [0.158, 0.144, 0.14], "by_temperature_w_per_m_k": {"100 K": 0.134, "150 K": 0.142, "200 K": 0.145, "250 K": 0.146, "300 K": 0.147, "400 K": 0.148, "500 K": 0.149, "600 K": 0.149}}, "run_times": ["r²SCAN+rVV10 relaxation, perturbation theory and Allen–Feldman sums in our DFT code (100 atoms): 1,030 s on 16 vCPUs (AMD EPYC)."]}